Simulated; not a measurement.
{"material": "amorphous Si₁O₀.₈N₀.₈ on 4H-SiC", "family": "amorphous insulators on GaN and silicon carbide", "design": {"channel": "4H-SiC", "host": "Si", "guest": null, "share": 0.4, "nitrogen": 0.5}, "what": "one periodic stack of amorphous Si₁O₀.₈N₀.₈ and 4H-SiC(0001), with two interfaces", "formula": "C120H24N42O41Si166", "method": "Quenched from the melt with the learned potential PET-MAD, and partly relaxed in r²SCAN with the channel's inner planes held. The barriers use this stack's line-up, HSE06 edges for the channel, and dielectric-dependent PBE0 edges for the vibrating glass. The channel is two mirrored halves, whose backs are capped with hydrogen and face each other across a gap.", "check_against_measurements": {"summary": "Barriers for holes were compared with 18 photoemission values from three groups, mostly of simple oxides on GaN. A change of insulator within one group's values was 0.63 eV off, against 1.03 eV for predicting no change, but among the metal oxides alone it was hardly better than predicting no change. Barriers for electrons failed the same check (1.6 eV off, no better than no change), and oxynitrides, the interface's own dipole and the other properties are unchecked.", "properties": {"barrier for holes": {"bar": "missed, with an error in a change of 0.63 eV, where 0.5 was allowed and predicting no change gives 1.03", "least_change_taken_as_resolved": "0.65 eV"}}, "failed": {"barrier for electrons": "an error in a change of 1.63 eV, against a bar of 0.50 and 1.60 for predicting no change"}}, "known_limit": "Against 12 measured cases on GaN and SiC, ten of this method's conduction edges were within about 0.8 eV, as often high as low. MgO's was about 3 eV too low, and that of an oxide of Al and Ti 1.5 eV too high. So a change in the barrier for electrons between insulators was no better than predicting none.", "caveats": ["By our own rule, a cell is partly crystallised if its cations' strongest Bragg peak is over half a perfect crystal's. Glassy ones have 0.15 to 0.4 of it, and some lie between.", "The hybrid's gaps of these glasses can miss those of real films by about 2 eV either way. Silica's is 9.9 eV against a measured 8.9 (Afanas'ev and Stesmans, 2000), and MgO's barriers on GaN are 2.3 eV for holes and 0.1 for electrons, against a measured 1.2 and 2.8 (Supardan and colleagues, 2019)."], "against_photoemission": "This very pair wasn't compared. In the check's SiO₂ on 4H-SiC, the insulator's conduction edge over the channel's valence edge is 0.13 eV above one group's measured value, and the barrier for holes is 0.88 eV above one group's measured value. Nitrogen moves the valence edge, and this design may miss by another amount.", "quench_ps": 13.8, "partly_crystallised": false, "strongest_bragg_peak_of_the_cations": 0.214, "barriers_ev": {"electrons": 2.582, "holes": 0.709}, "r2scan_gap_at_one_k_point_ev": 0.126, "largest_force_left_ev_angstrom": 0.063, "structure_from_learned_potential": {"lattice_angstrom": [[9.228, 5.328, 0.0], [-9.228, 5.328, 0.0], [0.0, 0.0, 44.838]], "sites_fractional": [["Si", 0.9874, 0.4884, 0.6124], ["Si", 0.1732, 0.8429, 0.6136], ["Si", 0.9893, 0.988, 0.6114], ["Si", 0.1648, 0.339, 0.6101], ["Si", 0.3349, 0.6672, 0.6073], ["Si", 0.3289, 0.1707, 0.6133], ["Si", 0.493, 0.4986, 0.6106], ["Si", 0.6698, 0.8351, 0.6088], ["Si", 0.5045, 0.0031, 0.6084], ["Si", 0.6541, 0.3252, 0.6104], ["Si", 0.8278, 0.6568, 0.6139], ["Si", 0.8398, 0.1683, 0.6086], ["C", 0.1628, 0.6658, 0.601], ["C", 0.3357, 0.0057, 0.5977], ["C", 0.1585, 0.1635, 0.5996], ["C", 0.3319, 0.5009, 0.5953], ["C", 0.5016, 0.8336, 0.5959], ["C", 0.4927, 0.334, 0.5965], ["C", 0.666, 0.6658, 0.5988], ["C", 0.832, 0.9981, 0.5961], ["C", 0.6706, 0.1684, 0.5962], ["C", 0.8261, 0.4946, 0.598], ["C", 0.9988, 0.8263, 0.5988], ["C", 0.001, 0.3358, 0.5954], ["Si", 0.1651, 0.6664, 0.5557], ["Si", 0.3334, 0.0017, 0.5552], ["Si", 0.1652, 0.1658, 0.5557], ["Si", 0.3332, 0.4998, 0.5538], ["Si", 0.5007, 0.8334, 0.5537], ["Si", 0.4983, 0.3331, 0.5547], ["Si", 0.667, 0.6663, 0.5552], ["Si", 0.8332, 0.9996, 0.554], ["Si", 0.6675, 0.1677, 0.5543], ["Si", 0.8321, 0.4993, 0.5554], ["Si", 0.0, 0.8315, 0.5557], ["Si", 0.0002, 0.3342, 0.5541], ["C", 0.1667, 0.5, 0.5411], ["C", 0.3333, 0.8333, 0.5411], ["C", 0.1667, 1.0, 0.5411], ["C", 0.3333, 0.3333, 0.5411], ["C", 0.5, 0.6667, 0.5411], ["C", 0.5, 0.1667, 0.5411], ["C", 0.6667, 0.5, 0.5411], ["C", 0.8333, 0.8333, 0.5411], ["C", 0.6667, 1.0, 0.5411], ["C", 0.8333, 0.3333, 0.5411], ["C", 0.0, 0.6667, 0.5411], ["C", 0.0, 0.1667, 0.5411], ["Si", 0.1667, 0.5, 0.4989], ["Si", 0.3333, 0.8333, 0.4989], ["Si", 0.1667, 1.0, 0.4989], ["Si", 0.3333, 0.3333, 0.4989], ["Si", 0.5, 0.6667, 0.4989], ["Si", 0.5, 0.1667, 0.4989], ["Si", 0.6667, 0.5, 0.4989], ["Si", 0.8333, 0.8333, 0.4989], ["Si", 0.6667, 1.0, 0.4989], ["Si", 0.8333, 0.3333, 0.4989], ["Si", 0.0, 0.6667, 0.4989], ["Si", 0.0, 0.1667, 0.4989], ["C", 0.1667, 0.6667, 0.4848], ["C", 0.3333, 0.0, 0.4848], ["C", 0.1667, 0.1667, 0.4848], ["C", 0.3333, 0.5, 0.4848], ["C", 0.5, 0.8333, 0.4848], ["C", 0.5, 0.3333, 0.4848], ["C", 0.6667, 0.6667, 0.4848], ["C", 0.8333, 0.0, 0.4848], ["C", 0.6667, 0.1667, 0.4848], ["C", 0.8333, 0.5, 0.4848], ["C", 0.0, 0.8333, 0.4848], ["C", 0.0, 0.3333, 0.4848], ["Si", 0.1667, 0.6667, 0.4427], ["Si", 0.3333, 0.0, 0.4427], ["Si", 0.1667, 0.1667, 0.4427], ["Si", 0.3333, 0.5, 0.4427], ["Si", 0.5, 0.8333, 0.4427], ["Si", 0.5, 0.3333, 0.4427], ["Si", 0.6667, 0.6667, 0.4427], ["Si", 0.8333, 0.0, 0.4427], ["Si", 0.6667, 0.1667, 0.4427], ["Si", 0.8333, 0.5, 0.4427], ["Si", 0.0, 0.8333, 0.4427], ["Si", 0.0, 0.3333, 0.4427], ["C", 1.0, 0.5, 0.4288], ["C", 0.1667, 0.8333, 0.4288], ["C", 0.0, 0.0, 0.4288], ["C", 0.1667, 0.3333, 0.4288], ["C", 0.3333, 0.6667, 0.4288], ["C", 0.3333, 0.1667, 0.4288], ["C", 0.5, 0.5, 0.4288], ["C", 0.6667, 0.8333, 0.4288], ["C", 0.5, 1.0, 0.4288], ["C", 0.6667, 0.3333, 0.4288], ["C", 0.8333, 0.6667, 0.4288], ["C", 0.8333, 0.1667, 0.4288], ["Si", 1.0, 0.5, 0.3866], ["Si", 0.1667, 0.8333, 0.3866], ["Si", 0.0, 0.0, 0.3866], ["Si", 0.1667, 0.3333, 0.3866], ["Si", 0.3333, 0.6667, 0.3866], ["Si", 0.3333, 0.1667, 0.3866], ["Si", 0.5, 0.5, 0.3866], ["Si", 0.6667, 0.8333, 0.3866], ["Si", 0.5, 1.0, 0.3866], ["Si", 0.6667, 0.3333, 0.3866], ["Si", 0.8333, 0.6667, 0.3866], ["Si", 0.8333, 0.1667, 0.3866], ["C", 0.1667, 0.6667, 0.3725], ["C", 0.3333, 0.0, 0.3725], ["C", 0.1667, 0.1667, 0.3725], ["C", 0.3333, 0.5, 0.3725], ["C", 0.5, 0.8333, 0.3725], ["C", 0.5, 0.3333, 0.3725], ["C", 0.6667, 0.6667, 0.3725], ["C", 0.8333, 0.0, 0.3725], ["C", 0.6667, 0.1667, 0.3725], ["C", 0.8333, 0.5, 0.3725], ["C", 0.0, 0.8333, 0.3725], ["C", 0.0, 0.3333, 0.3725], ["H", 0.1667, 0.6667, 0.3486], ["H", 0.3333, 0.0, 0.3486], ["H", 0.1667, 0.1667, 0.3486], ["H", 0.3333, 0.5, 0.3486], ["H", 0.5, 0.8333, 0.3486], ["H", 0.5, 0.3333, 0.3486], ["H", 0.6667, 0.6667, 0.3486], ["H", 0.8333, 0.0, 0.3486], ["H", 0.6667, 0.1667, 0.3486], ["H", 0.8333, 0.5, 0.3486], ["H", 0.0, 0.8333, 0.3486], ["H", 0.0, 0.3333, 0.3486], ["Si", 0.0001, 0.5033, 0.0018], ["Si", 0.1671, 0.8385, 0.9997], ["Si", 0.0076, 0.0069, 0.9987], ["Si", 0.1687, 0.3381, 0.001], ["Si", 0.3335, 0.6695, 0.0007], ["Si", 0.3379, 0.1739, 0.001], ["Si", 0.5004, 0.5034, 0.0013], ["Si", 0.6725, 0.8439, 0.9977], ["Si", 0.5067, 0.0048, 0.9942], ["Si", 0.6638, 0.3373, 0.9983], ["Si", 0.8331, 0.6693, 0.9993], ["Si", 0.8421, 0.1705, 0.9993], ["C", 0.1677, 0.6723, 0.0145], ["C", 0.3392, 0.0044, 0.0118], ["C", 0.1702, 0.1715, 0.0143], ["C", 0.3346, 0.504, 0.0148], ["C", 0.5013, 0.8384, 0.0121], ["C", 0.5027, 0.3378, 0.0156], ["C", 0.6678, 0.6728, 0.0129], ["C", 0.8404, 0.0041, 0.0143], ["C", 0.6702, 0.1706, 0.0111], ["C", 0.8316, 0.5016, 0.0133], ["C", 0.0007, 0.8373, 0.0134], ["C", 0.0016, 0.3368, 0.0152], ["Si", 0.1671, 0.6681, 0.0564], ["Si", 0.3356, 0.0006, 0.0552], ["Si", 0.1668, 0.1673, 0.0563], ["Si", 0.3334, 0.5004, 0.0565], ["Si", 0.5007, 0.835, 0.0551], ["Si", 0.5006, 0.3339, 0.0567], ["Si", 0.6671, 0.6687, 0.0556], ["Si", 0.8346, 0.0001, 0.0559], ["Si", 0.6668, 0.1669, 0.0547], ["Si", 0.8324, 0.4997, 0.0559], ["Si", 0.9998, 0.8343, 0.0558], ["Si", 0.9996, 0.3331, 0.0566], ["C", 0.1667, 0.5, 0.0701], ["C", 0.3333, 0.8333, 0.0701], ["C", 0.1667, 1.0, 0.0701], ["C", 0.3333, 0.3333, 0.0701], ["C", 0.5, 0.6667, 0.0701], ["C", 0.5, 0.1667, 0.0701], ["C", 0.6667, 0.5, 0.0701], ["C", 0.8333, 0.8333, 0.0701], ["C", 0.6667, 1.0, 0.0701], ["C", 0.8333, 0.3333, 0.0701], ["C", 0.0, 0.6667, 0.0701], ["C", 0.0, 0.1667, 0.0701], ["Si", 0.1667, 0.5, 0.1123], ["Si", 0.3333, 0.8333, 0.1123], ["Si", 0.1667, 1.0, 0.1123], ["Si", 0.3333, 0.3333, 0.1123], ["Si", 0.5, 0.6667, 0.1123], ["Si", 0.5, 0.1667, 0.1123], ["Si", 0.6667, 0.5, 0.1123], ["Si", 0.8333, 0.8333, 0.1123], ["Si", 0.6667, 1.0, 0.1123], ["Si", 0.8333, 0.3333, 0.1123], ["Si", 0.0, 0.6667, 0.1123], ["Si", 0.0, 0.1667, 0.1123], ["C", 0.1667, 0.6667, 0.1264], ["C", 0.3333, 0.0, 0.1264], ["C", 0.1667, 0.1667, 0.1264], ["C", 0.3333, 0.5, 0.1264], ["C", 0.5, 0.8333, 0.1264], ["C", 0.5, 0.3333, 0.1264], ["C", 0.6667, 0.6667, 0.1264], ["C", 0.8333, 0.0, 0.1264], ["C", 0.6667, 0.1667, 0.1264], ["C", 0.8333, 0.5, 0.1264], ["C", 0.0, 0.8333, 0.1264], ["C", 0.0, 0.3333, 0.1264], ["Si", 0.1667, 0.6667, 0.1685], ["Si", 0.3333, 0.0, 0.1685], ["Si", 0.1667, 0.1667, 0.1685], ["Si", 0.3333, 0.5, 0.1685], ["Si", 0.5, 0.8333, 0.1685], ["Si", 0.5, 0.3333, 0.1685], ["Si", 0.6667, 0.6667, 0.1685], ["Si", 0.8333, 0.0, 0.1685], ["Si", 0.6667, 0.1667, 0.1685], ["Si", 0.8333, 0.5, 0.1685], ["Si", 0.0, 0.8333, 0.1685], ["Si", 0.0, 0.3333, 0.1685], ["C", 1.0, 0.5, 0.1824], ["C", 0.1667, 0.8333, 0.1824], ["C", 0.0, 0.0, 0.1824], ["C", 0.1667, 0.3333, 0.1824], ["C", 0.3333, 0.6667, 0.1824], ["C", 0.3333, 0.1667, 0.1824], ["C", 0.5, 0.5, 0.1824], ["C", 0.6667, 0.8333, 0.1824], ["C", 0.5, 1.0, 0.1824], ["C", 0.6667, 0.3333, 0.1824], ["C", 0.8333, 0.6667, 0.1824], ["C", 0.8333, 0.1667, 0.1824], ["Si", 1.0, 0.5, 0.2246], ["Si", 0.1667, 0.8333, 0.2246], ["Si", 0.0, 0.0, 0.2246], ["Si", 0.1667, 0.3333, 0.2246], ["Si", 0.3333, 0.6667, 0.2246], ["Si", 0.3333, 0.1667, 0.2246], ["Si", 0.5, 0.5, 0.2246], ["Si", 0.6667, 0.8333, 0.2246], ["Si", 0.5, 1.0, 0.2246], ["Si", 0.6667, 0.3333, 0.2246], ["Si", 0.8333, 0.6667, 0.2246], ["Si", 0.8333, 0.1667, 0.2246], ["C", 0.1667, 0.6667, 0.2387], ["C", 0.3333, 0.0, 0.2387], ["C", 0.1667, 0.1667, 0.2387], ["C", 0.3333, 0.5, 0.2387], ["C", 0.5, 0.8333, 0.2387], ["C", 0.5, 0.3333, 0.2387], ["C", 0.6667, 0.6667, 0.2387], ["C", 0.8333, 0.0, 0.2387], ["C", 0.6667, 0.1667, 0.2387], ["C", 0.8333, 0.5, 0.2387], ["C", 0.0, 0.8333, 0.2387], ["C", 0.0, 0.3333, 0.2387], ["H", 0.1667, 0.6667, 0.2625], ["H", 0.3333, 0.0, 0.2625], ["H", 0.1667, 0.1667, 0.2625], ["H", 0.3333, 0.5, 0.2625], ["H", 0.5, 0.8333, 0.2625], ["H", 0.5, 0.3333, 0.2625], ["H", 0.6667, 0.6667, 0.2625], ["H", 0.8333, 0.0, 0.2625], ["H", 0.6667, 0.1667, 0.2625], ["H", 0.8333, 0.5, 0.2625], ["H", 0.0, 0.8333, 0.2625], ["H", 0.0, 0.3333, 0.2625], ["Si", 0.4943, 0.3478, 0.665], ["N", 0.7742, 0.7577, 0.6992], ["Si", 0.1021, 0.9295, 0.94], ["O", 0.0242, 0.0778, 0.7449], ["Si", 0.5728, 0.0414, 0.8153], ["N", 0.0323, 0.9465, 0.8179], ["N", 0.0898, 0.4684, 0.8086], ["N", 0.0374, 0.0312, 0.9591], ["N", 0.4588, 0.1485, 0.8788], ["N", 0.2276, 0.1691, 0.8688], ["O", 0.8072, 0.5455, 0.9106], ["O", 0.9416, 0.9344, 0.6462], ["Si", 0.0675, 0.34, 0.7834], ["O", 0.2351, 0.0107, 0.9166], ["O", 0.4248, 0.0753, 0.6893], ["Si", 0.6984, 0.9757, 0.9522], ["Si", 0.864, 0.5432, 0.7414], ["Si", 0.1362, 0.7441, 0.8445], ["O", 0.4782, 0.8188, 0.6942], ["Si", 0.5477, 0.0074, 0.9155], ["N", 0.2305, 0.7784, 0.7233], ["N", 0.7493, 0.362, 0.7373], ["O", 0.7907, 0.6789, 0.8327], ["O", 0.7935, 0.1305, 0.7419], ["O", 0.8304, 0.8712, 0.8724], ["Si", 0.0207, 0.1794, 0.9463], ["O", 0.8762, 0.1749, 0.6442], ["Si", 0.4196, 0.8083, 0.865], ["N", 0.253, 0.9744, 0.7731], ["O", 0.4483, 0.3446, 0.9154], ["O", 0.7793, 0.9252, 0.8207], ["N", 0.5698, 0.45, 0.8038], ["Si", 0.3086, 0.9813, 0.8875], ["Si", 0.8951, 0.2987, 0.6689], ["O", 0.3086, 0.6437, 0.9644], ["O", 0.9963, 0.5544, 0.7612], ["Si", 0.3927, 0.1595, 0.7806], ["N", 0.7188, 0.5739, 0.7474], ["O", 0.0167, 0.5049, 0.9657], ["N", 0.6016, 0.4362, 0.696], ["Si", 0.8561, 0.0998, 0.8251], ["N", 0.4653, 0.4831, 0.6496], ["O", 0.9743, 0.8152, 0.9193], ["N", 0.3227, 0.1829, 0.6527], ["Si", 0.4137, 0.3779, 0.8218], ["N", 0.2135, 0.9219, 0.8548], ["N", 0.132, 0.9668, 0.7003], ["Si", 0.1447, 0.3793, 0.7161], ["N", 0.9312, 0.627, 0.7057], ["O", 0.5418, 0.7634, 0.871], ["N", 0.7277, 0.1999, 0.6866], ["Si", 0.8676, 0.5108, 0.8813], ["N", 0.1522, 0.3435, 0.9624], ["Si", 0.0747, 0.8673, 0.7875], ["O", 0.6325, 0.3409, 0.9619], ["N", 0.6827, 0.9633, 0.9136], ["Si", 0.7726, 0.6004, 0.6872], ["O", 0.3786, 0.6786, 0.6456], ["Si", 0.83, 0.8944, 0.6741], ["Si", 0.0478, 0.3827, 0.8966], ["Si", 0.6833, 0.5057, 0.8312], ["O", 0.1431, 0.5216, 0.9173], ["N", 0.7419, 0.876, 0.7549], ["O", 0.9494, 0.4453, 0.6479], ["N", 0.3892, 0.8821, 0.897], ["Si", 0.215, 0.5056, 0.8376], ["O", 0.4918, 0.4843, 0.9651], ["O", 0.9778, 0.1376, 0.8498], ["Si", 0.8117, 0.6836, 0.928], ["N", 0.6022, 0.2886, 0.6468], ["O", 0.4538, 0.7061, 0.744], ["N", 0.5247, 0.9917, 0.646], ["N", 0.2818, 0.5365, 0.6981], ["Si", 0.732, 0.2548, 0.8653], ["O", 0.6706, 0.8474, 0.6504], ["Si", 0.3161, 0.8726, 0.7564], ["Si", 0.8753, 0.0581, 0.7592], ["Si", 0.0739, 0.7952, 0.7186], ["O", 0.0079, 0.6504, 0.868], ["O", 0.3247, 0.4666, 0.8195], ["N", 0.1572, 0.396, 0.8674], ["Si", 0.2664, 0.0244, 0.6732], ["O", 0.1801, 0.3895, 0.6458], ["O", 0.3523, 0.1947, 0.9646], ["Si", 0.5127, 0.8415, 0.6602], ["O", 0.275, 0.7309, 0.7779], ["Si", 0.3261, 0.5082, 0.6633], ["O", 0.1795, 0.2532, 0.7023], ["O", 0.8285, 0.6607, 0.9637], ["Si", 0.4857, 0.3426, 0.9501], ["N", 0.593, 0.1622, 0.8916], ["O", 0.5198, 0.135, 0.7972], ["N", 0.7371, 0.4172, 0.854], ["Si", 0.3472, 0.702, 0.7165], ["N", 0.9785, 0.8058, 0.7519], ["N", 0.735, 0.154, 0.8346], ["Si", 0.5703, 0.8637, 0.7595], ["O", 0.2006, 0.8818, 0.6499], ["N", 0.9783, 0.3413, 0.7027], ["Si", 0.6837, 0.8197, 0.8945], ["Si", 0.1037, 0.2179, 0.8745], ["O", 0.8029, 0.6286, 0.6504], ["O", 0.1577, 0.8502, 0.9636], ["Si", 0.1972, 0.0596, 0.8369], ["Si", 0.16, 0.5054, 0.9523], ["O", 0.4697, 0.4079, 0.8581], ["Si", 0.0699, 0.0843, 0.7103], ["N", 0.854, 0.1446, 0.961], ["N", 0.4443, 0.2622, 0.7502], ["N", 0.8882, 0.3609, 0.8858], ["Si", 0.807, 0.2592, 0.7209], ["N", 0.5447, 0.0035, 0.9555], ["O", 0.5907, 0.9311, 0.7927], ["N", 0.2596, 0.6788, 0.8482], ["N", 0.3113, 0.1943, 0.8118], ["N", 0.036, 0.22, 0.909], ["Si", 0.4086, 0.2765, 0.8823], ["Si", 0.5723, 0.1414, 0.669], ["Si", 0.5961, 0.3885, 0.7355], ["O", 0.9132, 0.0402, 0.6935], ["O", 0.4867, 0.9516, 0.7466], ["O", 0.4702, 0.937, 0.8406], ["N", 0.9381, 0.1673, 0.7909], ["Si", 0.7921, 0.7548, 0.7406], ["Si", 0.1102, 0.6157, 0.7886], ["N", 0.6754, 0.7055, 0.9196], ["Si", 0.8611, 0.852, 0.8377], ["N", 0.1491, 0.3957, 0.7524], ["N", 0.0675, 0.7236, 0.8086]]}, "structure_after_r2scan": {"lattice_angstrom": [[9.228, 5.328, 0.0], [-9.228, 5.328, 0.0], [0.0, 0.0, 44.838]], "sites_fractional": [["Si", 0.9872, 0.4864, 0.6128], ["Si", 0.1723, 0.8403, 0.6138], ["Si", 0.9887, 0.9859, 0.6118], ["Si", 0.1641, 0.3368, 0.6104], ["Si", 0.334, 0.6646, 0.6079], ["Si", 0.3289, 0.168, 0.614], ["Si", 0.4929, 0.4961, 0.611], ["Si", 0.6696, 0.833, 0.6094], ["Si", 0.504, 0.0002, 0.609], ["Si", 0.6542, 0.3224, 0.6109], ["Si", 0.8272, 0.6545, 0.6144], ["Si", 0.8397, 0.1666, 0.6091], ["C", 0.1625, 0.6639, 0.6011], ["C", 0.3355, 0.0033, 0.5978], ["C", 0.1586, 0.1618, 0.5999], ["C", 0.3317, 0.4991, 0.5954], ["C", 0.5009, 0.8309, 0.596], ["C", 0.4931, 0.332, 0.5967], ["C", 0.6656, 0.664, 0.5989], ["C", 0.8316, 0.9964, 0.5962], ["C", 0.6702, 0.1657, 0.5963], ["C", 0.8262, 0.4929, 0.5981], ["C", 0.9986, 0.8248, 0.5988], ["C", 0.0007, 0.3339, 0.5954], ["Si", 0.1648, 0.6659, 0.5559], ["Si", 0.3335, 0.0015, 0.5554], ["Si", 0.165, 0.1654, 0.556], ["Si", 0.3332, 0.4995, 0.554], ["Si", 0.5007, 0.833, 0.554], ["Si", 0.4983, 0.3329, 0.555], ["Si", 0.6668, 0.6659, 0.5554], ["Si", 0.8331, 0.9993, 0.5544], ["Si", 0.6676, 0.1673, 0.5546], ["Si", 0.832, 0.4988, 0.5556], ["Si", 0.9999, 0.8311, 0.5559], ["Si", 0.0002, 0.3339, 0.5543], ["C", 0.1667, 0.5, 0.5411], ["C", 0.3333, 0.8333, 0.5411], ["C", 0.1667, 1.0, 0.5411], ["C", 0.3333, 0.3333, 0.5411], ["C", 0.5, 0.6667, 0.5411], ["C", 0.5, 0.1667, 0.5411], ["C", 0.6667, 0.5, 0.5411], ["C", 0.8333, 0.8333, 0.5411], ["C", 0.6667, 1.0, 0.5411], ["C", 0.8333, 0.3333, 0.5411], ["C", 0.0, 0.6667, 0.5411], ["C", 0.0, 0.1667, 0.5411], ["Si", 0.1667, 0.5, 0.4989], ["Si", 0.3333, 0.8333, 0.4989], ["Si", 0.1667, 1.0, 0.4989], ["Si", 0.3333, 0.3333, 0.4989], ["Si", 0.5, 0.6667, 0.4989], ["Si", 0.5, 0.1667, 0.4989], ["Si", 0.6667, 0.5, 0.4989], ["Si", 0.8333, 0.8333, 0.4989], ["Si", 0.6667, 1.0, 0.4989], ["Si", 0.8333, 0.3333, 0.4989], ["Si", 0.0, 0.6667, 0.4989], ["Si", 0.0, 0.1667, 0.4989], ["C", 0.1667, 0.6667, 0.4848], ["C", 0.3333, 0.0, 0.4848], ["C", 0.1667, 0.1667, 0.4848], ["C", 0.3333, 0.5, 0.4848], ["C", 0.5, 0.8333, 0.4848], ["C", 0.5, 0.3333, 0.4848], ["C", 0.6667, 0.6667, 0.4848], ["C", 0.8333, 0.0, 0.4848], ["C", 0.6667, 0.1667, 0.4848], ["C", 0.8333, 0.5, 0.4848], ["C", 0.0, 0.8333, 0.4848], ["C", 0.0, 0.3333, 0.4848], ["Si", 0.1667, 0.6667, 0.4427], ["Si", 0.3333, 0.0, 0.4427], ["Si", 0.1667, 0.1667, 0.4427], ["Si", 0.3333, 0.5, 0.4427], ["Si", 0.5, 0.8333, 0.4427], ["Si", 0.5, 0.3333, 0.4427], ["Si", 0.6667, 0.6667, 0.4427], ["Si", 0.8333, 0.0, 0.4427], ["Si", 0.6667, 0.1667, 0.4427], ["Si", 0.8333, 0.5, 0.4427], ["Si", 0.0, 0.8333, 0.4427], ["Si", 0.0, 0.3333, 0.4427], ["C", 1.0, 0.5, 0.4288], ["C", 0.1667, 0.8333, 0.4288], ["C", 0.0, 0.0, 0.4288], ["C", 0.1667, 0.3333, 0.4288], ["C", 0.3333, 0.6667, 0.4288], ["C", 0.3333, 0.1667, 0.4288], ["C", 0.5, 0.5, 0.4288], ["C", 0.6667, 0.8333, 0.4288], ["C", 0.5, 1.0, 0.4288], ["C", 0.6667, 0.3333, 0.4288], ["C", 0.8333, 0.6667, 0.4288], ["C", 0.8333, 0.1667, 0.4288], ["Si", 1.0, 0.5, 0.3866], ["Si", 0.1667, 0.8333, 0.3866], ["Si", 0.0, 0.0, 0.3866], ["Si", 0.1667, 0.3333, 0.3866], ["Si", 0.3333, 0.6667, 0.3866], ["Si", 0.3333, 0.1667, 0.3866], ["Si", 0.5, 0.5, 0.3866], ["Si", 0.6667, 0.8333, 0.3866], ["Si", 0.5, 1.0, 0.3866], ["Si", 0.6667, 0.3333, 0.3866], ["Si", 0.8333, 0.6667, 0.3866], ["Si", 0.8333, 0.1667, 0.3866], ["C", 0.1667, 0.6667, 0.3725], ["C", 0.3333, 0.0, 0.3725], ["C", 0.1667, 0.1667, 0.3725], ["C", 0.3333, 0.5, 0.3725], ["C", 0.5, 0.8333, 0.3725], ["C", 0.5, 0.3333, 0.3725], ["C", 0.6667, 0.6667, 0.3725], ["C", 0.8333, 0.0, 0.3725], ["C", 0.6667, 0.1667, 0.3725], ["C", 0.8333, 0.5, 0.3725], ["C", 0.0, 0.8333, 0.3725], ["C", 0.0, 0.3333, 0.3725], ["H", 0.1667, 0.6667, 0.3486], ["H", 0.3333, 0.0, 0.3486], ["H", 0.1667, 0.1667, 0.3486], ["H", 0.3333, 0.5, 0.3486], ["H", 0.5, 0.8333, 0.3486], ["H", 0.5, 0.3333, 0.3486], ["H", 0.6667, 0.6667, 0.3486], ["H", 0.8333, 0.0, 0.3486], ["H", 0.6667, 0.1667, 0.3486], ["H", 0.8333, 0.5, 0.3486], ["H", 0.0, 0.8333, 0.3486], ["H", 0.0, 0.3333, 0.3486], ["Si", 0.0002, 0.5017, 0.0019], ["Si", 0.166, 0.8356, 0.0001], ["Si", 0.0068, 0.0036, 0.9991], ["Si", 0.168, 0.3359, 0.0013], ["Si", 0.3324, 0.6668, 0.0008], ["Si", 0.3369, 0.1713, 0.001], ["Si", 0.4992, 0.5003, 0.0012], ["Si", 0.6717, 0.8401, 0.9986], ["Si", 0.5058, 0.002, 0.9946], ["Si", 0.6635, 0.3351, 0.9987], ["Si", 0.8324, 0.6666, 0.9995], ["Si", 0.842, 0.1687, 0.9996], ["C", 0.1676, 0.6707, 0.0147], ["C", 0.3381, 0.0021, 0.0119], ["C", 0.1694, 0.1692, 0.0144], ["C", 0.3345, 0.5021, 0.0149], ["C", 0.5005, 0.8358, 0.0124], ["C", 0.5018, 0.3354, 0.0156], ["C", 0.6671, 0.6693, 0.013], ["C", 0.8394, 0.0021, 0.0146], ["C", 0.6698, 0.1686, 0.0112], ["C", 0.8317, 0.4998, 0.0134], ["C", 0.9996, 0.8344, 0.0137], ["C", 0.0012, 0.3352, 0.0153], ["Si", 0.167, 0.6679, 0.0563], ["Si", 0.3354, 0.0002, 0.0551], ["Si", 0.1668, 0.167, 0.0562], ["Si", 0.3334, 0.5, 0.0565], ["Si", 0.5001, 0.8342, 0.0552], ["Si", 0.5004, 0.3335, 0.0566], ["Si", 0.6667, 0.6679, 0.0556], ["Si", 0.8346, 0.9997, 0.056], ["Si", 0.6668, 0.1667, 0.0548], ["Si", 0.8324, 0.4994, 0.0558], ["Si", 0.9994, 0.8337, 0.0558], ["Si", 0.9994, 0.3328, 0.0566], ["C", 0.1667, 0.5, 0.0701], ["C", 0.3333, 0.8333, 0.0701], ["C", 0.1667, 1.0, 0.0701], ["C", 0.3333, 0.3333, 0.0701], ["C", 0.5, 0.6667, 0.0701], ["C", 0.5, 0.1667, 0.0701], ["C", 0.6667, 0.5, 0.0701], ["C", 0.8333, 0.8333, 0.0701], ["C", 0.6667, 1.0, 0.0701], ["C", 0.8333, 0.3333, 0.0701], ["C", 0.0, 0.6667, 0.0701], ["C", 0.0, 0.1667, 0.0701], ["Si", 0.1667, 0.5, 0.1123], ["Si", 0.3333, 0.8333, 0.1123], ["Si", 0.1667, 1.0, 0.1123], ["Si", 0.3333, 0.3333, 0.1123], ["Si", 0.5, 0.6667, 0.1123], ["Si", 0.5, 0.1667, 0.1123], ["Si", 0.6667, 0.5, 0.1123], ["Si", 0.8333, 0.8333, 0.1123], ["Si", 0.6667, 1.0, 0.1123], ["Si", 0.8333, 0.3333, 0.1123], ["Si", 0.0, 0.6667, 0.1123], ["Si", 0.0, 0.1667, 0.1123], ["C", 0.1667, 0.6667, 0.1264], ["C", 0.3333, 0.0, 0.1264], ["C", 0.1667, 0.1667, 0.1264], ["C", 0.3333, 0.5, 0.1264], ["C", 0.5, 0.8333, 0.1264], ["C", 0.5, 0.3333, 0.1264], ["C", 0.6667, 0.6667, 0.1264], ["C", 0.8333, 0.0, 0.1264], ["C", 0.6667, 0.1667, 0.1264], ["C", 0.8333, 0.5, 0.1264], ["C", 0.0, 0.8333, 0.1264], ["C", 0.0, 0.3333, 0.1264], ["Si", 0.1667, 0.6667, 0.1685], ["Si", 0.3333, 0.0, 0.1685], ["Si", 0.1667, 0.1667, 0.1685], ["Si", 0.3333, 0.5, 0.1685], ["Si", 0.5, 0.8333, 0.1685], ["Si", 0.5, 0.3333, 0.1685], ["Si", 0.6667, 0.6667, 0.1685], ["Si", 0.8333, 0.0, 0.1685], ["Si", 0.6667, 0.1667, 0.1685], ["Si", 0.8333, 0.5, 0.1685], ["Si", 0.0, 0.8333, 0.1685], ["Si", 0.0, 0.3333, 0.1685], ["C", 1.0, 0.5, 0.1824], ["C", 0.1667, 0.8333, 0.1824], ["C", 0.0, 0.0, 0.1824], ["C", 0.1667, 0.3333, 0.1824], ["C", 0.3333, 0.6667, 0.1824], ["C", 0.3333, 0.1667, 0.1824], ["C", 0.5, 0.5, 0.1824], ["C", 0.6667, 0.8333, 0.1824], ["C", 0.5, 1.0, 0.1824], ["C", 0.6667, 0.3333, 0.1824], ["C", 0.8333, 0.6667, 0.1824], ["C", 0.8333, 0.1667, 0.1824], ["Si", 1.0, 0.5, 0.2246], ["Si", 0.1667, 0.8333, 0.2246], ["Si", 0.0, 0.0, 0.2246], ["Si", 0.1667, 0.3333, 0.2246], ["Si", 0.3333, 0.6667, 0.2246], ["Si", 0.3333, 0.1667, 0.2246], ["Si", 0.5, 0.5, 0.2246], ["Si", 0.6667, 0.8333, 0.2246], ["Si", 0.5, 1.0, 0.2246], ["Si", 0.6667, 0.3333, 0.2246], ["Si", 0.8333, 0.6667, 0.2246], ["Si", 0.8333, 0.1667, 0.2246], ["C", 0.1667, 0.6667, 0.2387], ["C", 0.3333, 0.0, 0.2387], ["C", 0.1667, 0.1667, 0.2387], ["C", 0.3333, 0.5, 0.2387], ["C", 0.5, 0.8333, 0.2387], ["C", 0.5, 0.3333, 0.2387], ["C", 0.6667, 0.6667, 0.2387], ["C", 0.8333, 0.0, 0.2387], ["C", 0.6667, 0.1667, 0.2387], ["C", 0.8333, 0.5, 0.2387], ["C", 0.0, 0.8333, 0.2387], ["C", 0.0, 0.3333, 0.2387], ["H", 0.1667, 0.6667, 0.2625], ["H", 0.3333, 0.0, 0.2625], ["H", 0.1667, 0.1667, 0.2625], ["H", 0.3333, 0.5, 0.2625], ["H", 0.5, 0.8333, 0.2625], ["H", 0.5, 0.3333, 0.2625], ["H", 0.6667, 0.6667, 0.2625], ["H", 0.8333, 0.0, 0.2625], ["H", 0.6667, 0.1667, 0.2625], ["H", 0.8333, 0.5, 0.2625], ["H", 0.0, 0.8333, 0.2625], ["H", 0.0, 0.3333, 0.2625], ["Si", 0.4938, 0.3424, 0.6656], ["N", 0.774, 0.7511, 0.6995], ["Si", 0.1004, 0.9234, 0.9404], ["O", 0.0223, 0.0658, 0.7451], ["Si", 0.5725, 0.0308, 0.816], ["N", 0.0315, 0.935, 0.8186], ["N", 0.0901, 0.4585, 0.8089], ["N", 0.0377, 0.0259, 0.9595], ["N", 0.4591, 0.1385, 0.8797], ["N", 0.2325, 0.1643, 0.8687], ["O", 0.8144, 0.5346, 0.9124], ["O", 0.9396, 0.9288, 0.6463], ["Si", 0.069, 0.3304, 0.784], ["O", 0.234, 0.0039, 0.9169], ["O", 0.4242, 0.0684, 0.6894], ["Si", 0.6992, 0.971, 0.953], ["Si", 0.865, 0.5364, 0.7419], ["Si", 0.1345, 0.7334, 0.8453], ["O", 0.4822, 0.8105, 0.6947], ["Si", 0.5464, 0.9963, 0.9161], ["N", 0.2316, 0.7707, 0.7235], ["N", 0.7496, 0.355, 0.7378], ["O", 0.7841, 0.6666, 0.8354], ["O", 0.7967, 0.1236, 0.7417], ["O", 0.8321, 0.8694, 0.873], ["Si", 0.0214, 0.1741, 0.9467], ["O", 0.8762, 0.1723, 0.6445], ["Si", 0.4187, 0.7997, 0.8656], ["N", 0.2516, 0.9632, 0.7735], ["O", 0.4524, 0.3399, 0.9151], ["O", 0.7808, 0.9156, 0.8208], ["N", 0.5729, 0.4411, 0.8043], ["Si", 0.3072, 0.9717, 0.8883], ["Si", 0.8959, 0.2959, 0.6694], ["O", 0.3069, 0.6395, 0.9646], ["O", 0.996, 0.5445, 0.7615], ["Si", 0.3923, 0.1481, 0.781], ["N", 0.7176, 0.5652, 0.7473], ["O", 0.0175, 0.5027, 0.9658], ["N", 0.601, 0.4288, 0.6962], ["Si", 0.8565, 0.09, 0.8257], ["N", 0.4628, 0.4763, 0.6497], ["O", 0.9736, 0.8087, 0.9194], ["N", 0.3223, 0.1781, 0.6534], ["Si", 0.4139, 0.3672, 0.8209], ["N", 0.2099, 0.9113, 0.8558], ["N", 0.1311, 0.9598, 0.7006], ["Si", 0.1451, 0.3726, 0.7166], ["N", 0.9305, 0.62, 0.7058], ["O", 0.5421, 0.7569, 0.8712], ["N", 0.7286, 0.1971, 0.687], ["Si", 0.8683, 0.4987, 0.8823], ["N", 0.1503, 0.3396, 0.9627], ["Si", 0.0746, 0.8565, 0.7886], ["O", 0.6322, 0.3384, 0.9623], ["N", 0.6805, 0.9502, 0.9147], ["Si", 0.7717, 0.5932, 0.6879], ["O", 0.3782, 0.6742, 0.6459], ["Si", 0.832, 0.8879, 0.6749], ["Si", 0.0494, 0.3739, 0.8968], ["Si", 0.6728, 0.4925, 0.8341], ["O", 0.1415, 0.5147, 0.9172], ["N", 0.7416, 0.8676, 0.7554], ["O", 0.9485, 0.4418, 0.6481], ["N", 0.3871, 0.8716, 0.8978], ["Si", 0.2159, 0.4968, 0.8381], ["O", 0.4882, 0.4788, 0.9651], ["O", 0.9813, 0.1308, 0.8497], ["Si", 0.8126, 0.6737, 0.9278], ["N", 0.5988, 0.2804, 0.6469], ["O", 0.4542, 0.6948, 0.7444], ["N", 0.5256, 0.9862, 0.6465], ["N", 0.2821, 0.5304, 0.6984], ["Si", 0.7314, 0.2437, 0.8661], ["O", 0.6695, 0.8415, 0.6504], ["Si", 0.3156, 0.8626, 0.757], ["Si", 0.8751, 0.0494, 0.7598], ["Si", 0.0741, 0.7866, 0.719], ["O", 0.008, 0.6385, 0.869], ["O", 0.3226, 0.4531, 0.8197], ["N", 0.1597, 0.3881, 0.8679], ["Si", 0.2654, 0.0186, 0.6738], ["O", 0.1791, 0.3864, 0.646], ["O", 0.352, 0.1915, 0.9646], ["Si", 0.513, 0.8362, 0.6608], ["O", 0.2732, 0.7195, 0.7779], ["Si", 0.3254, 0.5022, 0.6639], ["O", 0.1793, 0.2467, 0.7025], ["O", 0.8265, 0.6592, 0.9639], ["Si", 0.4859, 0.3389, 0.9501], ["N", 0.5927, 0.1499, 0.8923], ["O", 0.519, 0.1227, 0.7971], ["N", 0.7367, 0.4064, 0.8553], ["Si", 0.3487, 0.6957, 0.7173], ["N", 0.9774, 0.7931, 0.7523], ["N", 0.7341, 0.1424, 0.8352], ["Si", 0.5694, 0.8517, 0.7605], ["O", 0.2001, 0.8779, 0.6499], ["N", 0.9794, 0.3366, 0.7029], ["Si", 0.6829, 0.8094, 0.8947], ["Si", 0.1061, 0.2101, 0.8747], ["O", 0.7999, 0.6231, 0.6505], ["O", 0.155, 0.844, 0.964], ["Si", 0.1976, 0.0498, 0.8374], ["Si", 0.1592, 0.5011, 0.9523], ["O", 0.4791, 0.401, 0.8574], ["Si", 0.0702, 0.0779, 0.7108], ["N", 0.8547, 0.1391, 0.9614], ["N", 0.4436, 0.2497, 0.7502], ["N", 0.8882, 0.3485, 0.8864], ["Si", 0.8086, 0.2532, 0.7215], ["N", 0.5457, 0.9984, 0.956], ["O", 0.5881, 0.9179, 0.7935], ["N", 0.2595, 0.6695, 0.8486], ["N", 0.3112, 0.1833, 0.8118], ["N", 0.0394, 0.2122, 0.9093], ["Si", 0.4124, 0.2687, 0.8824], ["Si", 0.5726, 0.1356, 0.6696], ["Si", 0.5955, 0.3791, 0.7365], ["O", 0.9141, 0.0351, 0.6935], ["O", 0.4863, 0.939, 0.747], ["O", 0.4669, 0.9278, 0.841], ["N", 0.9386, 0.1578, 0.7913], ["Si", 0.7925, 0.7468, 0.7412], ["Si", 0.1087, 0.6048, 0.7892], ["N", 0.6728, 0.6864, 0.9176], ["Si", 0.8592, 0.8411, 0.8387], ["N", 0.1494, 0.3849, 0.7528], ["N", 0.0664, 0.7122, 0.8092]]}, "definitions": "The barrier for holes is the channel's valence edge less the insulator's, and that for electrons is the insulator's conduction edge less the channel's. By our own rule, the glass's valence edge passes over one filled level for every 20 anions, which in oxides usually puts it 0.2 to 0.7 eV under the highest, and with nitrogen can put it further. Its conduction edge passes over up to as many empty levels that are spread over fewer than ten atoms.", "run_times": ["r²SCAN and HSE06 on the channel's crystal (8 atoms): 8 s on 16 vCPUs (Intel Xeon).", "melt, quench and vibrations of the glass with PET-MAD, 6 runs (125 atoms): 1,807 to 3,124 s each on 4 vCPUs (AMD EPYC).", "r²SCAN relaxation of the glass in the DFT code, 5 runs (125 atoms): 89 to 434 s each on 16 vCPUs (AMD EPYC).", "levels of the glass in the DFT code, once with HSE06 and twice with dielectric-dependent PBE0, 5 runs (125 atoms): 281 to 481 s each on 16 vCPUs (AMD EPYC, Intel Xeon).", "r²SCAN relaxation of the glass in the DFT code, with no result: 279 s on 16 vCPUs (AMD EPYC).", "melt and quench of the insulator on the channel with PET-MAD, 10 runs (297 atoms): 744 to 2,793 s each on 16 vCPUs (AMD EPYC, Intel Xeon).", "r²SCAN relaxation of the stack in the DFT code, 10 runs (393 atoms): 163 to 406 s each on 16 vCPUs (AMD EPYC, Intel Xeon)."]}